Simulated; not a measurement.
{"material": "amorphous SiO₂/largely crystalline HfO₂ with an oxide layer of 50% Ba and 50% Ga", "family": "dipole layers between amorphous silica and largely crystalline hafnia", "design": {"dopant": "Ga", "codopant": "Ba", "share": 50}, "added_cations_1e14_per_cm2": {"Ba": 3.63, "Ga": 3.63}, "method": "Learned potentials made this structure. NEP89 quenched the two films, and PET-MAD relaxed them, and then, with every mass set to 25 u, melted the middle of the stack at 5000 K, held it at 3200 K for 4.5 ps, cooled it to 1400 K in 9 ps and then to 100 K, and relaxed it. r²SCAN at 500 eV (PAW, Γ point, dipole correction) then relaxed it for up to 12 steps, towards 0.12 eV/Å. Atoms tagged 0 stayed where the potentials put them, and those tagged 2 moved as one body. The undoped stacks' and crystalline oxides' values were calculated beforehand in the DFT code, with the same PAW files. A threshold shift is the vacuum step of a blank, which is the same stack with a layer of HfO₂, less this stack's.", "check_against_measurements": "This method missed its check: for six elements, differences between mean shifts were 0.32 V off, where 0.25 was allowed and predicting no change gives 0.44. That supports a large change's direction, and not its size. The other quantities are unchecked. No measured shift was compared for Ba. No measured shift was compared for Ga.", "limits": "There is no silicon channel, gate metal or fixed charge, and the layer was put at the interface by hand. The potentials have no explicit long-range electrostatics. PET-MAD's energies favour large dipoles more than r²SCAN's do, so it probably exaggerates differences between layers. The slab's free faces can set its gap. The melt's height is fixed by an assumed volume for each oxide, which the added thickness mostly repeats.", "note": "This is one small glass. Its step scatters from glass to glass by 0.6 to 1.2 V, depending on the layer, so only the mean of many is a prediction. A state's shares are as the DFT code divides it among the atoms, and another division would give other shares.", "zero_of_the_shifts": "The blank only adds HfO₂ to HfO₂, which should shift nothing, yet its vacuum step lies 0.26 ± 0.05 V from that of the stack with no layer, for an unknown cause. So the zero of these shifts is unsure by about that much, and those from the blank were mostly more negative than the measured ones.", "threshold_shift_of_all_cells_V": {"mean": -0.695, "standard_error": 0.082, "cells": 128, "mean_from_the_stack_with_no_layer": -0.43}, "r2SCAN": {"vacuum_step_hafnia_less_silica_eV": 0.192, "slab_gap_eV": 3.489, "highest_filled_state_shares": {"O": 0.95, "Si": 0.0, "Hf": 0.04, "Ga": 0.0, "Ba": 0.0}, "lowest_empty_state_shares": {"O": 0.64, "Si": 0.16, "Hf": 0.03, "Ga": 0.11, "Ba": 0.06}, "threshold_shift_V": -1.562, "largest_force_left_eV_per_angstrom": 1.739, "dopants": {"Ba": {"effective_coordination_number": 5.51, "oxygen_bond_angstrom": 2.758, "share_of_its_oxygens_on_Si": 0.5, "share_of_its_oxygens_on_Hf": 0.5}, "Ga": {"effective_coordination_number": 3.91, "oxygen_bond_angstrom": 1.846, "share_of_its_oxygens_on_Si": 0.53, "share_of_its_oxygens_on_Hf": 0.53}}, "Si_O_Si_bridges": 41, "oxygens_on_one_Si": 14, "O_O_bonds": 0}, "structure_from_the_learned_potentials": {"cell_angstrom": [10.5, 10.5, 29.0], "elements": "O O Si O O O O Si Si O O Si O O O Si O O Si Si Si O O Si O O O Si O O Si Si O O O O O Si Si O O O Si Si O O Si O O Si O O O O O O O O O Si O Si Si O O O O Si Si O O Si Hf O O O Hf Hf O O O Hf O Hf O Hf Hf O O Hf Hf O O O O Hf O O O O Hf Hf O Hf Hf O O O O O O O O O Hf Hf Hf Hf O O O O O Hf O O Hf O O O O Hf O O O Hf Hf O O O Hf O O O O Ga Ga Ga Ba O O Ba O Ga O O O Ba O O Ba O", "tags": "100010111010110001101101111100110011101101010001000101011110010100001000112212121111212222222122211212122112112211121222122111111112122211221221111111111111111111", "positions_angstrom": [[8.722, 2.237, 10.299], [0.514, 7.755, 7.986], [7.578, 5.099, 6.024], [5.448, 2.96, 7.379], [8.203, 10.14, 10.987], [6.96, 9.418, 5.807], [8.512, 9.396, 13.617], [8.228, 3.411, 11.213], [3.026, 9.572, 10.013], [1.35, 4.02, 5.44], [2.546, 0.185, 11.126], [0.034, 3.964, 6.424], [0.094, 0.785, 11.116], [0.818, 9.101, 12.407], [3.249, 5.728, 5.67], [6.077, 6.374, 8.278], [7.47, 6.648, 5.451], [9.648, 6.268, 9.594], [9.203, 0.714, 10.242], [3.808, 7.034, 6.434], [6.094, 1.8, 12.142], [0.387, 6.616, 11.827], [5.039, 7.69, 5.606], [4.63, 2.015, 16.189], [8.199, 6.469, 11.999], [5.854, 1.508, 10.506], [6.394, 0.374, 12.812], [5.644, 4.826, 10.441], [6.71, 7.757, 7.711], [0.316, 5.029, 7.616], [5.296, 0.651, 9.234], [2.275, 5.926, 14.176], [4.504, 6.445, 7.808], [2.979, 3.756, 7.511], [2.552, 8.16, 10.693], [2.421, 7.256, 13.198], [9.536, 4.361, 11.509], [4.164, 3.02, 8.336], [9.487, 6.027, 11.182], [3.986, 0.864, 15.211], [4.05, 3.232, 5.188], [1.765, 5.809, 9.557], [5.555, 2.891, 5.772], [1.218, 0.158, 12.105], [9.461, 0.794, 8.618], [3.743, 1.508, 8.744], [9.966, 0.881, 7.089], [4.63, 9.761, 9.753], [0.534, 10.145, 6.776], [2.902, 4.169, 5.92], [2.411, 9.718, 8.516], [7.08, 4.133, 10.357], [6.595, 4.036, 5.26], [4.871, 2.662, 12.716], [0.008, 2.388, 6.812], [6.223, 2.04, 16.485], [5.163, 5.301, 11.882], [5.988, 6.287, 9.842], [2.879, 4.65, 13.363], [0.559, 6.25, 8.627], [9.084, 4.483, 5.859], [7.439, 9.622, 12.469], [1.488, 8.949, 7.43], [4.496, 3.95, 9.661], [8.576, 0.774, 6.279], [6.12, 1.372, 5.597], [6.996, 5.216, 7.56], [7.029, 0.372, 6.533], [1.565, 7.736, 11.916], [2.605, 8.134, 6.544], [6.599, 0.377, 8.158], [6.583, 7.89, 6.087], [1.896, 9.14, 18.232], [2.845, 8.821, 20.106], [6.553, 5.601, 23.804], [1.634, 0.353, 21.998], [4.4, 3.824, 19.808], [2.745, 9.1, 22.28], [1.357, 2.131, 16.194], [9.41, 3.851, 21.8], [3.096, 2.121, 20.054], [1.858, 2.374, 18.161], [0.278, 9.169, 19.687], [9.62, 3.926, 19.68], [4.11, 2.103, 23.769], [1.765, 5.701, 18.605], [0.158, 0.349, 23.386], [4.164, 0.353, 21.804], [9.359, 2.102, 23.76], [2.748, 2.102, 22.289], [7.995, 5.6, 22.277], [9.358, 5.605, 23.756], [6.554, 9.096, 23.805], [3.249, 4.196, 18.064], [1.302, 2.101, 23.812], [5.409, 0.347, 23.389], [4.161, 3.85, 21.805], [8.663, 7.15, 18.002], [3.855, 9.652, 18.02], [6.88, 3.848, 21.998], [7.204, 5.85, 18.414], [5.408, 7.348, 23.383], [0.622, 4.112, 17.957], [5.408, 3.849, 23.39], [7.996, 2.1, 22.282], [5.508, 5.5, 19.604], [3.834, 1.761, 17.616], [1.631, 3.851, 21.999], [6.302, 0.175, 18.402], [6.069, 7.637, 18.289], [9.408, 7.349, 21.793], [6.881, 0.349, 21.995], [5.915, 5.663, 14.191], [1.814, 9.538, 16.056], [7.314, 1.958, 18.232], [0.156, 3.85, 23.388], [9.757, 7.448, 19.641], [2.745, 5.602, 22.283], [1.3, 5.603, 23.807], [9.412, 0.354, 21.798], [0.829, 7.368, 18.024], [4.159, 7.348, 21.799], [6.553, 2.097, 23.809], [4.514, 0.419, 19.47], [8.352, 2.13, 20.137], [1.233, 0.494, 18.416], [9.931, 0.542, 19.654], [5.688, 2.353, 19.519], [8.254, 5.597, 20.173], [6.215, 5.224, 16.837], [0.284, 5.668, 19.977], [0.156, 7.35, 23.38], [8.328, 9.081, 20.105], [1.627, 7.351, 21.988], [4.111, 9.098, 23.755], [7.995, 9.099, 22.275], [4.333, 5.232, 16.627], [5.406, 9.183, 20.258], [6.879, 7.35, 21.987], [1.302, 9.097, 23.805], [4.411, 7.459, 19.677], [9.36, 9.101, 23.75], [4.109, 5.603, 23.76], [3.462, 6.825, 17.914], [4.276, 3.515, 15.526], [4.751, 4.314, 13.553], [2.081, 0.717, 15.256], [6.856, 9.088, 19.084], [9.92, 3.727, 15.606], [3.36, 6.35, 15.324], [8.921, 0.806, 17.965], [10.158, 8.28, 15.025], [7.457, 2.739, 12.475], [6.486, 6.596, 12.697], [6.332, 8.39, 12.442], [3.001, 5.624, 20.21], [8.275, 3.898, 18.096], [1.932, 3.873, 10.989], [0.797, 5.727, 14.774], [1.41, 0.917, 13.503], [4.602, 8.854, 15.675], [0.403, 2.351, 19.769]]}, "structure_after_r2SCAN": {"cell_angstrom": [10.5, 10.5, 29.0], "elements": "O O Si O O O O Si Si O O Si O O O Si O O Si Si Si O O Si O O O Si O O Si Si O O O O O Si Si O O O Si Si O O Si O O Si O O O O O O O O O Si O Si Si O O O O Si Si O O Si Hf O O O Hf Hf O O O Hf O Hf O Hf Hf O O Hf Hf O O O O Hf O O O O Hf Hf O Hf Hf O O O O O O O O O Hf Hf Hf Hf O O O O O Hf O O Hf O O O O Hf O O O Hf Hf O O O Hf O O O O Ga Ga Ga Ba O O Ba O Ga O O O Ba O O Ba O", "tags": "100010111010110001101101111100110011101101010001000101011110010100001000112212121111212222222122211212122112112211121222122111111112122211221221111111111111111111", "positions_angstrom": [[9.156, 2.372, 10.486], [0.514, 7.755, 7.986], [7.578, 5.099, 6.024], [5.448, 2.96, 7.379], [8.394, 10.294, 11.024], [6.96, 9.418, 5.807], [8.43, 9.472, 13.683], [8.296, 3.535, 11.176], [3.131, 9.531, 9.953], [1.35, 4.02, 5.44], [2.862, 0.212, 11.051], [0.034, 3.964, 6.424], [0.404, 0.708, 10.908], [1.16, 9.321, 12.542], [3.249, 5.728, 5.67], [6.077, 6.374, 8.278], [7.47, 6.648, 5.451], [9.618, 6.278, 9.539], [9.41, 0.796, 10.246], [3.808, 7.034, 6.434], [6.065, 1.875, 11.984], [0.226, 7.059, 11.729], [5.039, 7.69, 5.606], [5.497, 2.46, 15.665], [8.06, 6.63, 11.83], [5.974, 1.459, 10.377], [6.51, 0.542, 12.764], [5.764, 4.757, 10.39], [6.71, 7.757, 7.711], [0.316, 5.029, 7.616], [5.302, 0.626, 9.173], [2.11, 5.871, 14.085], [4.504, 6.445, 7.808], [2.979, 3.756, 7.511], [2.6, 8.177, 10.67], [2.462, 7.2, 13.144], [9.501, 4.586, 11.586], [4.164, 3.02, 8.336], [9.444, 6.227, 11.154], [4.786, 1.342, 14.702], [4.05, 3.232, 5.188], [1.724, 5.781, 9.593], [5.555, 2.891, 5.772], [1.542, 0.304, 12.003], [9.461, 0.794, 8.618], [3.743, 1.508, 8.744], [9.966, 0.881, 7.089], [4.713, 9.682, 9.598], [0.534, 10.145, 6.776], [2.902, 4.169, 5.92], [2.411, 9.718, 8.516], [7.192, 4.067, 10.103], [6.595, 4.036, 5.26], [4.685, 2.678, 12.246], [0.008, 2.388, 6.812], [7.101, 2.572, 15.839], [5.513, 5.232, 11.927], [5.984, 6.264, 9.845], [2.748, 4.638, 13.167], [0.559, 6.25, 8.627], [9.084, 4.483, 5.859], [7.539, 9.784, 12.405], [1.488, 8.949, 7.43], [4.535, 3.959, 9.654], [8.576, 0.774, 6.279], [6.12, 1.372, 5.597], [6.996, 5.216, 7.56], [7.029, 0.372, 6.533], [1.63, 7.859, 11.942], [2.605, 8.134, 6.544], [6.599, 0.377, 8.158], [6.583, 7.89, 6.087], [2.786, 9.81, 17.566], [3.799, 9.635, 19.463], [7.49, 6.31, 23.094], [2.571, 1.062, 21.288], [5.329, 4.582, 19.112], [3.682, 9.809, 21.57], [2.314, 2.695, 15.648], [10.347, 4.561, 21.09], [4.018, 2.821, 19.415], [2.789, 3.04, 17.615], [1.192, 9.807, 19.008], [10.578, 4.605, 18.975], [5.047, 2.812, 23.058], [2.696, 6.309, 17.656], [1.095, 1.059, 22.675], [5.101, 1.063, 21.094], [10.296, 2.812, 23.05], [3.684, 2.812, 21.579], [8.932, 6.31, 21.566], [10.294, 6.315, 23.046], [7.491, 9.805, 23.095], [4.198, 4.744, 17.415], [2.238, 2.81, 23.102], [6.346, 1.057, 22.679], [5.098, 4.559, 21.095], [9.587, 7.804, 17.271], [4.826, 10.105, 17.413], [7.817, 4.558, 21.287], [8.092, 6.498, 17.706], [6.345, 8.057, 22.673], [1.485, 4.656, 17.316], [6.345, 4.558, 22.68], [8.933, 2.809, 21.572], [6.477, 6.244, 18.958], [4.753, 2.229, 17.091], [2.568, 4.56, 21.289], [7.19, 0.847, 17.819], [7.032, 8.336, 17.553], [10.345, 8.059, 21.083], [7.818, 1.059, 21.285], [5.353, 6.541, 14.003], [2.607, 10.059, 15.509], [8.161, 2.625, 17.663], [1.093, 4.56, 22.678], [10.706, 8.065, 18.947], [3.682, 6.312, 21.572], [2.237, 6.313, 23.096], [10.349, 1.064, 21.088], [1.741, 8.043, 17.327], [5.096, 8.058, 21.088], [7.49, 2.806, 23.099], [5.378, 1.02, 18.858], [9.261, 2.772, 19.454], [2.155, 1.147, 17.806], [10.837, 1.188, 18.974], [6.589, 3.086, 18.879], [9.216, 6.316, 19.444], [7.087, 5.827, 16.139], [1.25, 6.313, 19.168], [1.093, 8.06, 22.67], [9.281, 9.789, 19.389], [2.564, 8.06, 21.278], [5.048, 9.808, 23.045], [8.932, 9.809, 21.564], [5.184, 5.899, 15.854], [6.368, 9.805, 19.632], [7.816, 8.059, 21.277], [2.239, 9.807, 23.095], [5.31, 8.18, 18.924], [10.297, 9.811, 23.04], [5.046, 6.313, 23.05], [4.55, 7.434, 17.061], [5.104, 3.939, 14.984], [4.527, 4.257, 13.215], [2.873, 1.206, 14.784], [7.78, 9.748, 18.435], [10.414, 3.526, 15.222], [2.847, 6.029, 15.535], [9.854, 1.563, 17.238], [10.571, 8.45, 14.945], [7.348, 2.905, 12.334], [6.39, 6.899, 12.515], [6.364, 8.667, 12.201], [3.913, 6.4, 19.398], [9.132, 4.538, 17.446], [1.764, 3.704, 10.882], [0.501, 5.765, 14.234], [1.77, 1.355, 13.186], [5.735, 9.427, 15.12], [1.308, 2.987, 19.173]]}, "run_times": ["melt and quench of 2 cells with the learned potential PET-MAD, 64 runs (162 atoms): 2,363 to 5,085 s each on 4 vCPUs (AMD EPYC, Intel Xeon).", "r²SCAN relaxation, 128 runs (162 atoms): 105 to 721 s each on 16 vCPUs (AMD EPYC, Intel Xeon).", "HSE06 single point, 4 runs (162 atoms): 420 to 1,134 s each on 16 vCPUs (AMD EPYC, Intel Xeon)."]}